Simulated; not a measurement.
{"formula": "ZrTi2Ni2Pd2As4", "space_group": "Pm", "property": "band gap", "method": {"name": "HSE06, without phonons or spin–orbit coupling", "program": "dft", "known_error": "In our tests HSE06 closed several narrow gaps, of up to 0.3 eV, and an optical one of 0.75 eV. A zero can also be false where the real crystal has a lower symmetry."}, "structure": {"cell": {"a": 6.514, "b": 3.774, "c": 7.264, "beta": 90.71}, "sites": [["Zr", "1a", 0, 0, 0], ["Ti", "1a", 0.4901, 0, 0.8636], ["Ti", "1b", 0.5585, 0.5, 0.4823], ["Ni", "1a", 0.4108, 0, 0.2292], ["Ni", "1b", 0.6505, 0.5, 0.1174], ["Pd", "1a", 0.8886, 0, 0.6105], ["Pd", "1b", 0.1882, 0.5, 0.7349], ["As", "1a", 0.2914, 0, 0.5329], ["As", "1a", 0.7729, 0, 0.291], ["As", "1b", 0.287, 0.5, 0.0772], ["As", "1b", 0.7602, 0.5, 0.8081]], "relaxed_in": "r²SCAN", "starting_structure": "a calculated one from the Open Quantum Materials Database"}, "values": {"band_gap_eV": 0.0}, "ground_state": {"method": "r²SCAN", "program": "dft", "energy_above_hull_meV_per_atom": 22, "band_gap_eV": 0.0, "magnetic_order": "none"}, "notes_on_the_results": {"notes": ["The valence and conduction bands overlap, by at least 0.48 eV."]}, "run_times": {"this_property": ["HSE06 single point with band energies (11 atoms, 105 k-points, bands at 15 k-points): 50 s on 16 vCPUs (AMD EPYC)."]}}